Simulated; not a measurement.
{"formula": "Ag3PoF7", "space_group": "Cm", "property": "spin–orbit splittings at the band edges", "method": {"name": "r²SCAN with spin–orbit coupling", "program": "dft", "known_error": "In our tests on 11 semiconductors with no atom heavier than tellurium, r²SCAN's split-off energies were typically 5% under the measured ones (in Carrier and Wei, arXiv:cond-mat/0403409), while its gaps are usually too narrow, and its spin splittings have had only one test against measurement (Sakano et al., arXiv:1205.3005)."}, "notes": ["The bands, and so the gap, were made self-consistent with spin–orbit coupling, with no atom moved.", "Coordinates of k are in the reciprocal axes of the conventional cell.", "The remaining notes are on the crystal's structure and ground state.", "Nearly all the compounds of Po from which the hull is built are copies of like elements' compounds, so a missing competing phase is likelier than usual.", "Without spin–orbit coupling, the gap in r²SCAN of a compound of Pb, Bi or Po can be far wider than the real one, as it is in PbTe and Bi₂Te₃.", "With spin–orbit coupling a gap in r²SCAN is usually too narrow, so it needn't be nearer the real one than the gap without."], "caution": "The crystal's structure or ground state is in some doubt; see the notes after the results.", "values": {"r²SCAN_gap_without_the_coupling_eV": 2.6, "r²SCAN_gap_with_the_coupling_eV": 2.34, "valence_top_at": "near k = (0.08, 0.44, 0.33)", "conduction_bottom_at": "near k = (0.03, 0, −0.46)", "valence_spin_splitting_meV": 53, "conduction_spin_splitting_meV": 40, "conduction_spin_splitting_coefficient_α_eV_Å": 0.32}, "structure": {"cell": {"a": 7.769, "b": 7.873, "c": 6.412, "beta": 119.89}, "sites": [["Ag", "2a", 0, 0, 0], ["Ag", "4b", -0.0246, 0.2131, 0.3699], ["Po", "2a", 0.4283, 0, 0.871], ["F", "2a", 0.0941, 0, 0.6894], ["F", "2a", 0.3548, 0, 0.1741], ["F", "2a", 0.6621, 0, 0.7876], ["F", "4b", 0.1233, 0.3017, 0.1154], ["F", "4b", 0.3324, 0.204, 0.6157]], "relaxed_in": "r²SCAN", "starting_structure": "a guess, made by putting other elements into another crystal's structure, with its cell estimated from like compounds, by learned potentials and a fit to DFT's volumes"}, "ground_state": {"method": "r²SCAN", "program": "dft", "energy_above_hull_meV_per_atom": 0, "magnetic_order": "none"}, "notes_on_the_results": {"notes": ["Without the coupling, neither edge is a threefold level that lies clear of the other bands, so no split-off energy is given.", "Spins at the valence edge: the band's two branches lie 53 meV apart. The edge is a valley away from the k-points at which time reversal makes them meet, so it has no linear coefficient. Of such points the band comes nearest to the edge at the zone-boundary point k = (1, 0, −0.5), 40 meV lower, near which its branches part by 2αk, with α of 0.16 eV Å along [3 0 2], 0.11 along [0 1 0], and next to nothing at right angles to both.", "Spins at the conduction edge: the band's two branches lie 40 meV apart. The edge lies 0.067 Å⁻¹ from the zone-boundary point k = (0, 0, 0.5), where time reversal makes them meet, and 9.4 meV lower than the band there. Near that point they part by 2αk, with a linear coefficient α of 0.32 eV Å across [1 0 −2] and next to nothing along it. The spins mix Rashba's pattern with Dresselhaus's. Their component along any one axis makes up at most 52% of their squared length, with each direction of k weighted by its splitting squared. Rashba's pattern makes up 65% of the spins' squared length, with the same weights.", "The remaining notes are on the crystal's structure and ground state.", "The crystal's relaxation moved far from the starting structure."]}, "run_times": {"this_property": ["r²SCAN+SOC single point with band energies (11 atoms, 60 k-points, with a search for the band edges over many further k-points): 4.7 min on 16 vCPUs (Intel Xeon)."]}}